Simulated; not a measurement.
{"formula": "ZrAs2O7", "space_group": "C2/c", "property": "Seebeck coefficient against doping and temperature", "of": {"carriers": "holes"}, "method": {"name": "Boltzmann equation at a constant relaxation time, on HSE06's bands with spin–orbit coupling, as our own script fitted them to its levels and r²SCAN's", "program": "The DFT code and BoltzTraP2 26.3.1", "known_error": "In our only tests with gaps over 1 eV in r²SCAN, on three oxides and TiCoSb, whose gaps reach 2.2 eV, it fell short of all 14 measured coefficients, typically by a third. Our checks add no k-points between the lines that a note describes, so a value can occasionally be off by several times what they show, above all where many bands cross near an edge, as in a supercell."}, "notes": ["Each mass is that of one parabolic band with as many holes and the same conductivity or Seebeck coefficient.", "The values without an axis are for grains of all orientations side by side. In so low a symmetry the axes are the conductivity's principal ones, which are found anew at each doping and temperature.", "While one sign of carrier conducts, the coefficient depends on how the relaxation time changes with energy, and not on its length. The second set of values has scattering in proportion to the density of states, which in doped crystals missed measurements by more, nearly always falling short, and sometimes had the wrong sign.", "Doping only moves the Fermi level in the static crystal's bands, which is crude at 10²¹ per cm³. Phonon drag and polarons are left out, and whether the crystal can be so doped or so heated isn't calculated.", "The remaining notes are on the crystal's structure and ground state.", "The gap in r²SCAN is typically 20 to 30% too narrow, by our tests."], "caution": "Some of these results are doubtful; see the notes after them.", "structure": {"cell": {"a": 7.156, "b": 8.314, "c": 9.847, "beta": 103.07}, "sites": [["Zr", "4a", 0, 0, 0], ["As", "8f", 0.1892, 0.3633, 0.2017], ["O", "4e", 0, 0.4651, 0.25], ["O", "8f", 0.1042, 0.1884, 0.1319], ["O", "8f", 0.1446, 0.1599, 0.6508], ["O", "8f", 0.2411, 0.0184, 0.9135]], "relaxed_in": "r²SCAN", "starting_structure": "a guess, made by putting other elements into another crystal's structure, and relaxing or resizing it with learned potentials"}, "values": {"net_doping_per_cm3": [1e+18, 1e+19, 1e+20, 1e+21], "seebeck_coefficient_microvolt_per_K": {"300 K": [687, 489, 293, 117], "600 K": [770, 571, 373, 182], "900 K": [820, 622, 424, 230]}, "seebeck_coefficient_with_scattering_by_density_of_states_microvolt_per_K": {"300 K": [637, 439, 242, 65], "600 K": [723, 525, 327, 138], "900 K": [775, 577, 379, 185]}, "seebeck_coefficient_by_axis_microvolt_per_K": {"best conducting": {"300 K": [686, 488, 291, 110], "600 K": [759, 561, 363, 169], "900 K": [819, 621, 423, 228]}, "second": {"300 K": [null, null, null, 119], "600 K": [771, 572, 375, 184], "900 K": [804, 606, 408, 212]}, "third": {"300 K": [714, 516, 320, 142], "600 K": [810, 612, 414, 225], "900 K": [876, 678, 480, 288]}}, "conductivity_over_relaxation_time_1e18_per_ohm_m_s": {"300 K": [0.0064, 0.064, 0.62, 4.9], "600 K": [0.004, 0.04, 0.4, 3.5], "900 K": [0.0029, 0.029, 0.28, 2.6]}, "conductivity_over_relaxation_time_by_axis_1e18_per_ohm_m_s": {"best conducting": {"300 K": [0.0093, 0.092, 0.9, 7.1], "600 K": [0.0056, 0.055, 0.55, 4.7], "900 K": [0.0037, 0.037, 0.37, 3.4]}, "second": {"300 K": [null, null, null, 6.2], "600 K": [0.0052, 0.052, 0.52, 4.5], "900 K": [0.0037, 0.037, 0.37, 3.3]}, "third": {"300 K": [0.0016, 0.016, 0.15, 1.4], "600 K": [0.0013, 0.013, 0.13, 1.2], "900 K": [0.0011, 0.011, 0.11, 1.1]}}, "fermi_level_below_the_valence_band_top_eV": {"300 K": [-0.15, -0.09, -0.03, 0.05], "600 K": [-0.36, -0.24, -0.12, 0.01], "900 K": [-0.6, -0.42, -0.24, -0.05]}, "conductivity_mass_in_electron_masses": {"300 K": [4.4, 4.4, 4.5, 5.8], "600 K": [7.0, 7.0, 7.1, 8.2], "900 K": [9.8, 9.9, 9.9, 11]}, "seebeck_mass_in_electron_masses": {"300 K": [4.5, 4.5, 4.5, 4.4], "600 K": [4.2, 4.2, 4.2, 4.1], "900 K": [4.2, 4.2, 4.2, 4.1]}, "highest_power_factor_over_relaxation_time_1e10_W_per_m_K2_s": {"300 K": 7.5, "600 K": 11, "900 K": 14}, "doping_at_that_power_factor_per_cm3": {"300 K": 5e+20, "600 K": 1e+21, "900 K": 1e+21}, "seebeck_coefficient_at_that_power_factor_microvolt_per_K": {"300 K": 170, "600 K": 185, "900 K": 230}, "gap_of_these_bands_eV": 6.0}, "ground_state": {"method": "r²SCAN", "program": "dft", "energy_above_hull_meV_per_atom": 0, "magnetic_order": "none"}, "notes_on_the_results": {"notes": ["The bands are r²SCAN's, corrected by a fit to HSE06's own levels at 38 k-points. Near the edges the fit misses a point that is left out of it by about 2 meV, on average.", "The bands have a gap of 6.00 eV, against a gap of 4.74 eV in r²SCAN with spin–orbit coupling.", "Within 0.3 eV of their top, the valence bands have maxima at Γ (one valley) and at a point near k = (0.54, 0.01, −0.06) (2 valleys, 0.25 eV lower). Here k is in the reciprocal axes of the conventional cell. Valleys with a barrier of under 15 meV between them count as one. Where two bands cross, the interpolation can make the crossing look like a valley.", "The sums count the calculated bands' states within 1.2 eV of the band edges, with BoltzTraP2's limit on the Fermi function's argument (fd._FD_XMAX) set to 60. For the second set, our script finds the mean squared velocity at each energy in bins of 0.005 meV, on up to eight randomly shifted k-meshes.", "BoltzTraP2 interpolated the bands from 610 k-points that symmetry leaves distinct, and misses further points near the edges by about 1 meV. The crystal's lattice planes lie up to 9.6 Å apart, so each k-point near a band edge was put on a line of 12 across the zone, at right angles to those planes. As a check, the sums were repeated with lines of half as many, and with a Fourier series that is smoother from one line to the next, each time with other random shifts. That changes the given tables of Seebeck coefficients and conductivities by 5% or less, with a coefficient's size taken as at least 86 μV/K and at most 500. Any that it changes by over 5%, or doesn't give, is null, as is an axis's coefficient wherever its conductivity is. So is any mass or power factor that rests on one, or itself changes by over 10%, or whose best doping isn't settled.", "The highest power factor is sought among the dopings of 10¹⁷ to 10²¹ per cm³ that give the coefficient the carriers' own sign, and leave the Fermi level within 0.5 eV of the gap. At 900 K it is still rising at one of those limits."]}, "run_times": {"this_property": ["r²SCAN+SOC single point with band energies, 6 runs (20 atoms, 45 k-points): from 7 s (bands at 5 k-points) to 71 s (bands at 62 k-points) on 16 vCPUs, summing to 3.5 min.", "Gaussian-process model of a hybrid's correction to the bands, 3 runs: 1 s each on 4 vCPUs (AMD EPYC), summing to 3 s.", "HSE06+SOC single point with band energies, 3 runs (20 atoms, 18 k-points, light settings): from 65 s to 95 s (both of those: bands at 9 k-points) on 32 vCPUs (Intel Xeon), summing to 3.8 min.", "r²SCAN+SOC single point with band energies, 5 runs (20 atoms, 45 k-points): from 46 s (bands at 83 k-points) to 99 s (bands at 84 k-points) on 16 vCPUs (Intel Xeon), summing to 6.0 min.", "BoltzTraP2, band interpolation and Boltzmann transport, 3 runs (20 atoms, 22 bands): from 44 s to 50 s (both of those: 610 irreducible k-points) on 4 vCPUs (AMD EPYC), summing to 2.3 min.", "BoltzTraP2, band interpolation and search for valleys (20 atoms, 22 bands, 197 irreducible k-points): 3 s on 4 vCPUs (AMD EPYC).", "Together these used 4.8 vCPU-hours."]}}